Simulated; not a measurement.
{"formula": "Ca2HoUO6", "space_group": "R3", "property": "magnetic ground state among collinear orders", "method": {"name": "r²SCAN+U (U = 1 eV on uranium)", "program": "our DFT code", "known_error": "On oxides and halides of Ce and uranium we have tested it on only two measured magnets, which are too few to give its error."}, "notes": ["The moments are spins alone, and a site's is that within a sphere whose radius is about 0.4 of its atom's shortest bond.", "Ho is calculated as trivalent, with its 4f electrons held in the core, so their moment and levels are left out. Its PAW file is pslibrary's, regenerated with an added f projector that was set by agreement with VASP.", "The moments on uranium are the spins alone, without the orbital moment, which opposes the spin and is usually as large or larger. The real moments on uranium, and their order, may be quite different, or they may vanish.", "The ground state's band edges weren't searched for again with spin–orbit coupling, so its gap with that may be too wide. VASP's runs for spin–orbit coupling didn't start from the ground state's filling of the orbitals, and with a U they may have ended in others.", "In our tests on UO₂, CeO₂ and CeF₃, the gap in r²SCAN+U was about 1 to 3 eV too narrow (against the measured gaps in Chen and Kaltsoyannis, J. Phys. Chem. C 126, 11426, 2022; Lukens et al., Chemical Science, 2023; and Itoh et al., Journal of Luminescence, 2009).", "With spin–orbit coupling a gap in r²SCAN+U is usually too narrow, so it needn't be nearer the real one than the gap without.", "The ground state's values with spin–orbit coupling are our DFT code's without it, plus the changes that VASP finds in r²SCAN+U, since our DFT code can't add it with our PAW files that hold 4f electrons in the core."], "caution": "Some of these results are doubtful; see the notes after them.", "values": {"magnetic_order_without_4f_moments": "ferromagnetic", "kind_of_order_is_decided_in_this_method": false, "net_moment_without_4f_moments_μB_per_formula_unit": 1.0, "magnetisation_without_4f_moments_T": 0.08, "site_moments_without_4f_moments_μB": {"U": 0.9}, "with_spin_orbit": {"sizes_of_spin_moments_without_4f_moments_μB": {"U": 0.89}, "net_spin_moment_without_4f_moments_μB_per_formula_unit": 0.95}, "without_it_on_the_same_k_points": {"sizes_of_spin_moments_without_4f_moments_μB": {"U": 0.92}, "net_spin_moment_without_4f_moments_μB_per_formula_unit": 1.0}, "list_of_orders": [{"order": "spins opposed in none of the U–U pairs at 5.82 Å and all at 6.00 Å", "energy_meV_per_magnetic_atom": 0.0}, {"order": "parallel spins", "energy_meV_per_magnetic_atom": 0}, {"order": "spins opposed in 2/3 of the U–U pairs at 5.82 Å and 1/3 at 6.00 Å", "energy_meV_per_magnetic_atom": 0.1}, {"order": "spins opposed in 2/3 of the U–U pairs at 5.82 Å and 2/3 at 6.00 Å", "energy_meV_per_magnetic_atom": 0.3}]}, "structure": {"cell": {"a": 5.817, "c": 14.93}, "sites": [["Ca", "3a", 0, 0, 0], ["Ca", "3a", 0, 0, 0.4966], ["Ho", "3a", 0, 0, 0.2188], ["U", "3a", 0, 0, 0.7148], ["O", "9b", 0.0578, 0.3494, 0.7845], ["O", "9b", 0.0637, 0.6982, 0.2879]], "relaxed_in": "r²SCAN+U (U = 1 eV on uranium)", "starting_structure": "a calculated one from the Alexandria database"}, "ground_state": {"method": "r²SCAN+U", "program": "our DFT code", "energy_above_hull_meV_per_atom": 2}, "notes_on_the_results": {"notes": ["The values with spin–orbit coupling rest on a further run, with no atom moved and the spins started along c. All the others leave it out. That run, and the one without it on the same k-points, are VASP's in r²SCAN+U, since our DFT code can't add it with our PAW files that hold 4f electrons in the core. VASP's hold them there too. A small change in an actinide's spin doesn't show that the coupling matters little.", "By their coarse meshes of k-points, the list's energies can be several meV off.", "The magnetic order is undecided, since the lowest states are too close to rank with confidence. One of them has opposed spins and no net moment, and the values are for another.", "This is the lowest state found from five collinear starts. The list's distances and energies, per U, are from rougher runs with fewer k-points, on the structure relaxed from parallel spins. With the full k-points, and relaxed only where that promised a gain, the best other state lies within 0.1 meV per U of it. The gap depends on the order: in r²SCAN+U and on the same k-points, another state, with opposed spins and no net moment, has a gap that is 0.09 eV wider. The list leaves out the state without moments, which lies at +863.", "The electrons with a U may settle in several states, and this is the lowest that a search found in this cell."]}}